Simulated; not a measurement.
{"formula": "PbZrO3", "space_group": "Amm2", "property": "band gap's change with temperature", "method": {"name": "the non-adiabatic theory of Allen, Heine and Cardona, with r²SCAN's electrons and harmonic phonons from displaced atoms in a supercell", "program": "VASP 6.6.1, with our DFT code for the Born charges and the electronic permittivity; phonopy 4.13.0 to test the phonons; and our own scripts for the force constants", "known_error": "In our tests on tetrahedral group IV, III–V and II–VI semiconductors, 12 slopes near 300 K were typically 12% off measurement, mostly too gentle, and 15 zero-point shifts 40% off (most against the values in Miglio et al., arXiv:2011.12765), mostly too large in size, but other crystals may err far more: in LiH the method missed nearly all of the gap's measured fall from 0 to 300 K."}, "notes": ["The values leave out spin–orbit coupling.", "The remaining notes are on the crystal's structure and ground state.", "A real form can lie above another if it is made at high pressure or temperature. DFT can also misrank two forms, as r²SCAN puts rutile above anatase, and hcp Co above bcc.", "The gap in r²SCAN is typically 20 to 30% too narrow, by our tests.", "With spin–orbit coupling a gap in r²SCAN is usually too narrow, so it needn't be nearer the real one than the gap without."], "caution": "The crystal's structure or ground state is in some doubt; see the notes after the results.", "values": {"slope_at_300_K_meV_per_K": null, "zero_point_shift_meV": null, "shift_at_300_K_meV": null}, "structure": {"cell": {"a": 4.134, "b": 5.894, "c": 6.024}, "sites": [["Pb", "2a", 0, 0, 0], ["Zr", "2b", 0.5, 0, 0.4408], ["O", "2a", 0, 0, 0.389], ["O", "4e", 0.5, 0.2342, 0.1516]], "relaxed_in": "r²SCAN", "starting_structure": "a calculated one from the Materials Project"}, "ground_state": {"method": "r²SCAN", "program": "our DFT code", "energy_above_hull_meV_per_atom": 41, "band_gap_eV": 3.12, "band_gap_with_spin_orbit_eV": 2.84, "magnetic_order": "none"}, "notes_on_the_results": {"notes": ["No shift is given. In r²SCAN it has an imaginary phonon, of 13i meV, away from Γ, so there are no harmonic vibrations to average over. That phonon's wave vector is (0.5, 0, 1), in the reciprocal axes of the cell that is given. Anharmonicity, which is left out, may still hold a warm crystal in this structure.", "The remaining notes are on the crystal's structure and ground state.", "Another structure of this formula, a measured one (COD 2003071) in space group Pbam, lies 8 meV per atom below the crystal."]}, "run_times": {"this_property": ["Our DFT code, r²SCAN single point (5 atoms, 128 k-points): 8 s on 4 vCPUs (Intel Xeon).", "Our DFT code, r²SCAN DFPT permittivity and Born charges with their ground state (5 atoms, 128 k-points, 128-point k-mesh for the density and further k-points of its own for the field's response): 14 s on 4 vCPUs (AMD EPYC).", "The learned potential PET-OMAD, relaxation, and quasi-harmonic phonons in supercells (5-atom unit cell): 60 s on 4 vCPUs (AMD EPYC).", "The learned potential PET-MAD, relaxation, and quasi-harmonic phonons in supercells (5-atom unit cell): 99 s on 4 vCPUs (AMD EPYC)."]}}